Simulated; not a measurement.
{"formula": "SrGe6N8", "space_group": "Imm2", "property": "band gap under pressure", "method": {"name": "r²SCAN, from cells of slightly less and more volume with the shape and atoms relaxed, at 0 K", "program": "dft", "known_error": "In our tests of r²SCAN on nine mostly stiff crystals without moments, the gap's dE/d ln V was on average 1.0 eV from the measured one and its dE/dP 7 meV per GPa, though a soft crystal's error per GPa can be many times that."}, "notes": ["The remaining notes are on the crystal's structure and ground state.", "The gap in r²SCAN is typically 20 to 30% too narrow, by our tests."], "caution": "Some of these results are doubtful; see the notes after them.", "structure": {"cell": {"a": 8.277, "b": 9.698, "c": 5.081}, "sites": [["Sr", "2a", 0, 0, 0], ["Ge", "4d", 0, 0.3754, 0.4875], ["Ge", "8e", 0.2054, 0.3406, -0.0003], ["N", "4c", 0.1989, 0, 0.5889], ["N", "4d", 0, 0.3088, 0.1457], ["N", "8e", 0.1871, 0.3096, 0.6407]], "relaxed_in": "r²SCAN", "starting_structure": "a guess, made by putting other elements into another crystal's structure, and relaxing or resizing it with learned potentials"}, "values": {"gap_slope_with_pressure_meV_per_GPa": null, "gap_slope_with_log_volume_eV": null, "least_direct_gap_slope_with_log_volume_eV": null, "hydrostatic_bulk_modulus_GPa": 118}, "ground_state": {"method": "r²SCAN", "program": "dft", "energy_above_hull_meV_per_atom": 0, "band_gap_eV": 3.42, "magnetic_order": "none"}, "notes_on_the_results": {"notes": ["With 2% less and more volume (steps of 0.02 in ln V), and the shape and atoms relaxed, the pressure changes by +2.50 and −2.24 GPa, which is a bulk modulus of 118 GPa. Each 1% of volume changes a by 0.42%, b by 0.29% and c by 0.29%.", "The r²SCAN gap changes by −6 meV when squeezed and by −32 meV when stretched. Those make no single slope. The squeezed side alone gives a dE/d ln V of 0.30 eV and the stretched side −1.59, and neither counts as a result.", "The least direct gap changes by +14 meV when squeezed and by −24 meV when stretched. Those make no single slope. The squeezed side alone gives a dE/d ln V of −0.72 eV and the stretched side −1.18, and neither counts as a result."]}, "run_times": {"this_property": ["r²SCAN relaxation in a fixed cell, 6 runs (15 atoms, 192 k-points): from 17 s (3 steps) to 37 s (6 steps) on 16 vCPUs (AMD EPYC), summing to 2.5 min.", "r²SCAN single point with band energies, 3 runs (15 atoms, 45 k-points): from 16 s (bands at 38 k-points) to 17 s (bands at 37 k-points) on 4 vCPUs (AMD EPYC), summing to 50 s.", "Together these used 44 vCPU-minutes."]}}